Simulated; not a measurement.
{"material": "amorphous Zr₇₈Si₂₂ oxide", "family": "amorphous high-κ oxides", "design": {"base": "Zr", "second": "Si", "second_percent": 22, "third": null, "third_percent": 0, "fourth": null, "fourth_percent": 0, "nitrogen": 0}, "nominal_atomic_percent": {"O": 66.67, "Si": 7.33, "Zr": 26.0}, "method": "One cell of this glass, which learned potentials quenched from the melt and DFT then relaxed. One cell's values scatter about the glass's. Springs kept the hot anions from pairing. So fast a quench leaves more disorder than a real glass has, and the composition may really crystallise or unmix. VASP then calculated the cells in r²SCAN+rVV10 at one k-point, without spin. A cell counts as relaxed if no force is over 0.15 eV/Å. A learned potential proposes how the ions follow a strain or a field, and directions in which it slides are pinned. That can leave one cell's modulus a fifth too high. The moduli are Voigt's averages, an upper bound. Neighbours are counted within 1.32 times the cation's usual distance to its three nearest anions, and their means are over the cations. The mean bond length averages each kind of bond's median. The formation energy is from the elements' crystals and molecules, whose runs had their own cutoff and k-meshes, with no correction. The electrons' responses are plain r²SCAN's. The spectrum is of independent electrons on a finer mesh, with the empty bands raised by HSE06's shift. Tauc's line is fitted where α is 30,000 to 200,000 per cm, and no gap is given where it ends well below the cells' lowest transitions. The index is at 633 nm, from ε∞ in a finite field, with that spectrum's dispersion.", "check_against_measurements": {"summary": "Against measurements on dense films and bulk glasses of oxides and oxynitrides, this method's mean error, and its root-mean-square error in a change, were: density 1% low and 5% (45 cases); Young's modulus 18% low and 21% (29 cases); index 1% high and 3% (34 cases); dielectric constant κ 3% low and 37% (76 cases); Tauc gap 13% low and 23% (31 cases, and 1 with no value). Over amorphous materials of all sorts, they were 1% high and 2% for 50 bond lengths, and 1% high and 13% for 53 coordination numbers. No formation energy or thermal conductivity was compared.", "properties": {"density": {"bar": "met", "least_change_taken_as_resolved": "12%"}, "Young's modulus": {"bar": "missed, with an error in a change of 21% (23% among films), against a bar of 11% and 64% for predicting no change", "least_change_taken_as_resolved": "26%"}, "refractive index": {"bar": "missed, with an error in a change of 4.1% among films, against a bar of 3.5% and 19% for predicting no change", "least_change_taken_as_resolved": "7%"}, "dielectric constant κ": {"bar": "missed, with an error in a change of 37% (45% among films), against a bar of 15% and 90% for predicting no change", "least_change_taken_as_resolved": "57%"}, "Tauc gap": {"bar": "missed, with an error in a change of 23%, against a bar of 9% and 39% for predicting no change", "least_change_taken_as_resolved": "26%"}, "mean bond length": {"bar": "missed, with an error in a change of 2.7% among films, against a bar of 2% and 22% for predicting no change", "least_change_taken_as_resolved": "4%"}, "mean coordination number": {"bar": "missed, with an error in a change of 13% (15% among films), against a bar of 10% and 69% for predicting no change", "least_change_taken_as_resolved": "17%"}}}, "known_limit": "In the comparison with measurements, five of nine films with much La or Zr had a calculated κ of 1.6 to 1.8 times the measured one, though two of LaLuO₃ had a third too little. So a rise in κ that comes from adding either may not be real.", "atoms_in_the_cell": {"O": 66, "Si": 7, "Zr": 26}, "density_g_per_cm3": 4.779, "youngs_modulus_gpa": 102.487, "mean_coordination": 5.879, "mean_bond_length_angstrom": 2.066, "formation_energy_ev_per_atom": -3.5, "static_dielectric_constant": 18.276, "refractive_index": 2.041, "tauc_gap_ev": 5.346, "bulk_modulus_gpa": 95.061, "shear_modulus_gpa": 38.811, "electronic_dielectric_constant": 4.039, "hse06_gap_between_levels_at_gamma_ev": 5.26, "failures": [], "structure_from_the_learned_potential": {"cubic_cell_side_angstrom": 10.814, "positions_angstrom": {"O": [[4.244, 5.743, 4.0], [6.612, 8.579, 9.082], [8.89, 2.799, 6.307], [0.663, 6.84, 5.733], [9.271, 5.219, 7.762], [1.401, 2.447, 1.651], [6.756, 5.845, 8.174], [3.436, 8.46, 4.903], [7.615, 4.504, 0.898], [7.036, 1.096, 5.208], [9.816, 8.665, 4.631], [1.97, 8.618, 7.172], [5.984, 7.799, 0.714], [1.628, 3.831, 9.893], [3.691, 8.895, 9.823], [1.223, 0.747, 9.581], [5.05, 9.141, 2.776], [3.136, 7.499, 1.452], [8.082, 8.152, 6.504], [8.337, 6.942, 10.271], [7.887, 1.518, 0.592], [6.107, 1.313, 8.993], [10.267, 4.932, 2.484], [9.002, 0.547, 9.286], [6.626, 6.241, 3.135], [8.94, 5.484, 4.717], [3.65, 3.336, 8.501], [4.593, 8.714, 7.409], [0.544, 2.986, 7.511], [0.204, 8.322, 2.367], [6.141, 8.588, 4.978], [0.941, 0.396, 7.107], [1.539, 10.549, 4.672], [4.056, 2.467, 0.556], [10.278, 8.46, 7.759], [0.926, 2.548, 4.573], [3.524, 0.291, 8.017], [2.545, 4.902, 1.375], [6.287, 5.826, 5.746], [10.266, 2.322, 0.097], [8.655, 2.797, 3.12], [2.419, 4.414, 5.597], [5.228, 10.669, 0.073], [6.161, 1.409, 2.388], [4.007, 5.902, 9.485], [6.631, 10.417, 7.177], [8.813, 7.07, 2.375], [6.396, 3.332, 6.943], [3.989, 6.229, 6.922], [4.493, 10.778, 4.84], [8.112, 9.046, 0.711], [10.791, 9.314, 10.364], [9.964, 4.796, 10.222], [2.842, 1.831, 6.2], [9.184, 0.198, 6.855], [8.281, 2.936, 9.143], [0.767, 6.444, 0.695], [7.73, 9.891, 3.33], [5.771, 3.996, 9.857], [2.347, 10.351, 1.537], [1.254, 6.494, 8.243], [3.683, 2.701, 3.978], [6.353, 3.91, 4.044], [1.592, 6.392, 3.351], [10.171, 0.205, 1.885], [9.577, 0.509, 4.382]], "Si": [[4.766, 9.227, 4.371], [5.775, 5.431, 4.234], [7.208, 8.121, 10.495], [2.45, 2.899, 5.001], [8.913, 1.869, 10.197], [0.656, 7.625, 7.157], [2.035, 6.416, 1.751]], "Zr": [[8.236, 4.7, 2.749], [10.337, 6.8, 3.837], [10.04, 7.876, 0.639], [7.845, 4.913, 9.798], [3.903, 9.263, 1.01], [8.074, 9.88, 5.449], [7.453, 1.475, 7.379], [7.033, 8.183, 2.474], [2.779, 6.315, 5.163], [0.971, 0.79, 0.775], [5.217, 10.242, 8.776], [8.324, 0.979, 2.613], [0.23, 4.691, 8.56], [5.087, 4.605, 7.874], [2.201, 1.935, 8.219], [0.457, 4.046, 0.959], [10.545, 10.298, 8.553], [5.505, 1.899, 4.147], [8.049, 4.651, 6.328], [6.353, 7.647, 7.016], [5.827, 1.79, 0.166], [0.098, 9.976, 3.525], [10.519, 1.663, 5.869], [2.819, 10.348, 6.163], [3.284, 7.479, 8.497], [3.589, 4.181, 10.543]]}}, "structure_relaxed_by_dft": {"cubic_cell_side_angstrom": 10.799, "positions_angstrom": {"O": [[4.19, 5.734, 3.956], [6.573, 8.548, 9.045], [8.864, 2.804, 6.274], [0.655, 6.787, 5.717], [9.246, 5.193, 7.747], [1.424, 2.555, 1.751], [6.718, 5.797, 8.135], [3.427, 8.448, 4.883], [7.608, 4.456, 0.882], [7.044, 1.072, 5.16], [9.817, 8.646, 4.608], [1.944, 8.588, 7.147], [5.958, 7.82, 0.713], [1.627, 3.844, 9.89], [3.665, 8.91, 9.821], [1.234, 0.722, 9.633], [5.06, 9.18, 2.765], [3.166, 7.54, 1.509], [8.04, 8.077, 6.465], [8.262, 6.894, 10.238], [7.902, 1.534, 0.613], [6.14, 1.313, 8.976], [10.235, 4.955, 2.495], [9.092, 0.489, 9.393], [6.572, 6.243, 3.106], [8.895, 5.498, 4.712], [3.639, 3.334, 8.46], [4.542, 8.75, 7.389], [0.523, 2.947, 7.533], [0.169, 8.267, 2.329], [6.122, 8.585, 4.967], [0.951, 0.382, 7.128], [1.522, 10.536, 4.679], [3.963, 2.343, 0.405], [10.216, 8.471, 7.644], [0.913, 2.633, 4.622], [3.524, 0.306, 8.032], [2.664, 4.9, 1.394], [6.229, 5.803, 5.717], [10.288, 2.388, 0.125], [8.644, 2.818, 3.137], [2.511, 4.417, 5.696], [5.272, 10.647, 0.071], [6.14, 1.432, 2.38], [3.985, 5.887, 9.426], [6.623, 10.39, 7.147], [8.769, 7.019, 2.363], [6.34, 3.313, 6.889], [4.007, 6.3, 6.905], [4.469, 10.776, 4.846], [8.13, 9.004, 0.687], [0.018, 9.067, 10.242], [9.953, 4.886, 10.226], [2.824, 1.816, 6.209], [9.157, 0.223, 6.875], [8.322, 2.907, 9.126], [0.853, 6.377, 0.727], [7.757, 9.867, 3.319], [5.747, 3.965, 9.863], [2.327, 10.362, 1.608], [1.216, 6.496, 8.236], [3.669, 2.718, 3.989], [6.324, 3.909, 4.003], [1.608, 6.368, 3.361], [10.198, 0.25, 1.876], [9.593, 0.493, 4.376]], "Si": [[4.754, 9.232, 4.357], [5.724, 5.423, 4.2], [7.18, 8.111, 10.466], [2.455, 2.921, 5.038], [8.949, 1.86, 10.214], [0.62, 7.603, 7.126], [2.125, 6.396, 1.784]], "Zr": [[8.186, 4.711, 2.738], [10.325, 6.767, 3.825], [10.029, 7.724, 0.594], [7.814, 4.88, 9.761], [3.898, 9.305, 1.013], [8.106, 9.836, 5.452], [7.418, 1.483, 7.318], [7.031, 8.184, 2.462], [2.779, 6.334, 5.172], [1.037, 0.915, 0.848], [5.221, 10.245, 8.758], [8.323, 0.997, 2.639], [0.218, 4.676, 8.55], [5.019, 4.617, 7.802], [2.193, 1.914, 8.253], [0.47, 4.112, 0.976], [10.562, 10.245, 8.573], [5.481, 1.891, 4.149], [8.015, 4.653, 6.306], [6.293, 7.637, 6.99], [5.834, 1.802, 0.158], [0.123, 9.946, 3.475], [10.51, 1.659, 5.875], [2.811, 10.342, 6.174], [3.246, 7.497, 8.505], [3.609, 4.158, 10.514]]}}, "run_times": ["melt and quench on the learned potential PET-MAD-S 1.6 (with VASP's single points, to correct its pressure), 6 runs (99 to 102 atoms): 4,389 to 6,895 s each on 4 vCPUs (AMD EPYC, Intel Xeon).", "r²SCAN+rVV10 relaxation in VASP, 6 runs (99 to 102 atoms): 283 to 680 s each on 16 vCPUs (AMD EPYC, Intel Xeon).", "r²SCAN response to a field in VASP, 4 runs (99 to 102 atoms): 1,019 to 2,737 s each on 16 vCPUs (AMD EPYC, Intel Xeon).", "r²SCAN+rVV10 force constants in VASP, 4 runs (99 to 102 atoms): 545 to 965 s each on 16 vCPUs (AMD EPYC, Intel Xeon).", "r²SCAN+rVV10 elastic constants in VASP, 6 runs (99 to 102 atoms): 671 to 5,325 s each on 16 vCPUs (AMD EPYC, Intel Xeon).", "HSE06 levels in VASP, 4 runs (99 to 102 atoms): 140 to 299 s each on 16 vCPUs (AMD EPYC, Intel Xeon).", "r²SCAN optical spectrum in VASP, 4 runs (99 to 102 atoms): 771 to 959 s each on 16 vCPUs (AMD EPYC)."]}